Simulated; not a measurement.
{"formula": "La2Mo2O7", "space_group": "Pnnm", "property": "relaxed structure and formation energy", "method": {"name": "r²SCAN+U (U = 2.7 eV on Mo)", "program": "our DFT code", "known_error": "On oxides and halides with a U in our tests, it missed measured formation enthalpies by 0.03 eV per atom and volumes by 1% on average. Its competing phases and elements may have used one too. Put on one zero, their energies agreed within 0.13 meV per atom in nine of ten, but about one magnetic run in fifty ended in another state."}, "notes": ["A learned potential took the relaxation's first steps, and DFT finished it. No distortion of lower symmetry was looked for, except any that an order of spins or orbitals brings, so the crystal may be unstable against one.", "The hull is built from a list of measured and predicted phases of these elements, in the same method. Most of those were relaxed by a learned potential and then loosely by DFT, which in a few left the potential's cell as it was.", "The energies of the metals with a U, and of O₂, F₂ and Cl₂, each have a shift that is fitted to measured formation enthalpies.", "A label such as O1 counts that element's sites, in the structure's order.", "The formation energy is relative to double hcp La, Mo's fitted energy and O₂'s fitted energy.", "A real form can lie above another if it is made at high pressure or temperature. DFT can also misrank two forms, as r²SCAN puts rutile above anatase, and hcp Co above bcc.", "In r²SCAN+U, our DFT code puts Mo₂O₃, of which our lists have no measured sample, 0.2 eV per Mo below a mixture of Mo and MoO₂, with the metal at its fitted energy. VASP, whose U acts on other orbitals, puts it 0.1 eV above. So the energy of a reaction in which trivalent Mo changes its valence is unsure by a few tenths of an eV per Mo, which can bear on the energy above the hull.", "Its gap is called direct or indirect in the zone of the magnetic cell, which is twice as large as the crystal's primitive cell and folds its bands.", "The gap in r²SCAN+U may be too narrow, but a U on Mo or W can also open a gap in a crystal that is really a metal.", "r²SCAN+U can choose the wrong magnetic order, or give one to a crystal that really has none."], "caution": "Some of these results are doubtful; see the notes after them.", "structure": {"cell": {"a": 6.041, "b": 12.414, "c": 3.929}, "sites": [["La", "4g", 0.3973, 0.3445, 0], ["Mo", "4g", 0.311, 0.0534, 0], ["O", "2a", 0, 0, 0], ["O", "4g", 0.1459, 0.201, 0], ["O", "4g", 0.2295, 0.5438, 0], ["O", "4g", 0.3882, 0.884, 0]], "relaxed_in": "r²SCAN+U (U = 2.7 eV on Mo)", "before_relaxation": {"source": "a measured one from the Crystallography Open Database", "space_group": "Pnnm", "cell": {"a": 6.034, "b": 12.236, "c": 3.888}, "sites": [["La", "4g", 0.4097, 0.3451, 0], ["Mo", "4g", 0.3186, 0.0475, 0], ["O", "2a", 0, 0, 0], ["O", "4g", 0.158, 0.1981, 0], ["O", "4g", 0.208, 0.5473, 0], ["O", "4g", 0.376, 0.8843, 0]]}}, "values": {"formation_energy_eV_per_atom": -2.852, "energy_above_hull_meV_per_atom": 67, "band_gap_eV": 1.2, "gap_is_direct": false, "least_direct_gap_eV": 1.23, "density_g_per_cm3": 6.56, "volume_Å3_per_atom": 13.39, "magnetic_order": "antiferromagnetic", "kind_of_order_is_decided_in_this_method": true, "net_moment_μB_per_formula_unit": 0.0, "dimensions_of_bonding": 3, "is_polar": false, "nearest_neighbours_Å": {"Mo–O": 1.98, "La–O": 2.34}, "neighbours": {"La": "10 O at 2.34 to 3.12 Å", "Mo": "6 O at 1.98 to 2.15 Å and 1 Mo at 2.64 Å [MoO₆ octahedron, angles 81 to 101°]", "O1": "2 Mo at 1.99 Å (180° apart) and 4 La at 2.82 Å", "O2": "1 Mo at 2.09 Å and 3 La (1 at 2.34 and 2 at 2.54 Å)", "O3": "2 Mo at 1.98 Å (164° apart) and 2 La at 2.65 and 2.67 Å", "O4": "2 Mo at 1.98 and 2.15 Å (79° apart) and 3 La (2 at 2.66 and 1 at 3.12 Å)"}, "shortest_distances_of_other_pairs_Å": {"La–Mo": 3.42, "La–La": 3.93}, "lowest_mixture_of_other_formulas": [{"formula": "LaMoO3", "space_group": "Pnma", "share_of_atoms": 0.455, "formation_energy_eV_per_atom": -2.956, "structure_is_by_analogy": true}, {"formula": "La2MoO6", "space_group": "I4_1/acd", "share_of_atoms": 0.409, "formation_energy_eV_per_atom": -3.151, "structure_is_from": "the Materials Project"}, {"formula": "MoO2", "space_group": "P4_2/mnm", "share_of_atoms": 0.136, "formation_energy_eV_per_atom": -2.052, "structure_is_from": "the Materials Project"}], "energy_above_that_mixture_meV_per_atom": 60}, "measured": ["Measured at an unlisted temperature: a = 6.034 Å, b = 12.236 Å and c = 3.888 Å (Moini et al., Journal of Solid State Chemistry, 1987; COD 1005043). The relaxed volume is 2.6% larger. In the measured cell, the relaxed fractional coordinates put every atom within 0.14 Å of its measured place.", "Measured: volume 13.05 Å³/atom (diffraction)."], "notes_on_the_results": {"notes": ["Through its 10 O, La shares faces with 3 La and 4 Mo, edges with 4 La and 1 Mo, and corners with 2 La and 3 Mo. Through its 6 O, Mo shares faces with 4 La, edges with 1 La and 1 Mo, and corners with 3 La and 3 Mo (Mo–O–Mo 164 to 180°).", "The crystal lies 67 meV per atom above another structure of this formula, one built by analogy with a form of Sm₂Mo₂O₇, in space group I4_1/a. That structure has a formation energy of −2.919 eV per atom and 13.6 Å³ per atom, and is listed with 22 atoms in its primitive cell. On its own mesh of k-points, that structure's gap is 0.8 eV in r²SCAN+U (a full calculation may find another magnetic order, and a gap that differs by about 1 eV).", "Occupations of the d shells' natural orbitals, out of 1 for each spin, with U = 2.7 eV on Mo: Mo, majority 0.96, 0.87, 0.37, 0.33, 0.27 and minority 0.34, 0.33, 0.31, 0.22, 0.21.", "The electrons with a U may settle in several states, and this is the lowest that a search found in this cell.", "A U works against bonds between atoms of Mo or W, and favours moments in their place: in our tests with r²SCAN, it removed the pairs of MoO₂'s measured structure, and took the real La₂Mo₂O₇ from 9 to 67 meV per atom above the hull. This crystal has such bonds, so its energy above the hull is probably too high. Here such atoms have moments and lie near enough to bond, so those moments, the structure and any gap may be false."]}, "run_times": {"relaxation_and_ground_state": ["Our DFT code, r²SCAN+U single point, 9 runs: from 15 s (22 atoms, 96 k-points, light settings) to 58 s (44 atoms, 12 k-points, spin-polarised, light settings) on 4 vCPUs (AMD EPYC), summing to 5.7 min.", "Our DFT code, r²SCAN+U single point, 13 runs (spin-polarised): from 13 s (22 atoms, 96 k-points, light settings) to 2.7 min (44 atoms, 72 k-points) on 16 vCPUs, summing to 8.1 min.", "Our DFT code, r²SCAN+U search for the lowest filling of the orbitals, 2 runs (spin-polarised, light settings): 81 s (44 atoms, 4 k-points) and 4.2 min (22 atoms, 8 k-points) on 4 vCPUs (AMD EPYC).", "Our DFT code, r²SCAN+U relaxation, 6 runs (spin-polarised): from 28 s (22 atoms, 140 k-points, 7 steps) to 4.5 min (44 atoms, 72 k-points, 12 steps) on 16 vCPUs (AMD EPYC), summing to 14 min.", "Our DFT code, r²SCAN+U single point (44 atoms, 48 k-points, spin-polarised, light settings): 69 s on 16 vCPUs (Intel Xeon).", "Our DFT code, r²SCAN+U single point with band energies, 3 runs (44 atoms, 72 k-points, spin-polarised): from 1.9 min (bands at 53 k-points) to 2.5 min (bands at 59 k-points) on 16 vCPUs (AMD EPYC), summing to 6.2 min.", "Together these used 8.5 vCPU-hours."]}}